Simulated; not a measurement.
{"formula": "LaRh3Ga2", "space_group": "P6/mmm", "property": "surface energy and work function", "of": {"face": "(1 0 -1 0)", "terminations": ["Ga, with 2 Rh at 0.82 Å beneath it as cut", "LaRh, with Ga at 1.63 Å beneath it as cut"]}, "method": {"name": "r²SCAN on a slab", "program": "dft", "known_error": "In our r²SCAN tests, work functions were 0.2 eV too low on average and up to 0.7 (37 faces of 16 crystals), and five elements' mean surface energies within 21% of measurement; compounds' are untested."}, "notes": ["The surface stress is rough: in our test on one face of a metal, it went from 0.8 to 1.9 N/m with the mesh and the thickness.", "The cut breaks 18.7 La–Rh (3.40 Å), 14.0 La–Ga (3.26 Å), 9.3 Rh–Ga (2.50 Å) and 9.3 Rh–Rh (2.83 Å) bonds per nm², for the two new faces together.", "The slab's two sides differ, so its energy and stress are their means, and any pair of numbers is in the order of the terminations.", "The slab is bare and stoichiometric. A learned potential (PET-OMat) chose its cut and starting positions, from which r²SCAN relaxed it, with its middle held. A reconstruction may have been missed, and no other thickness was tried."], "caution": "Some of these results are doubtful; see the notes after them.", "structure": {"cell": {"a": 5.654, "c": 3.79}, "sites": [["La", "1a", 0, 0, 0], ["Rh", "3g", 0.5, 0, 0.5], ["Ga", "2c", "1/3", "2/3", 0]], "relaxed_in": "r²SCAN", "starting_structure": "a calculated one from the Materials Project", "slab": {"atoms": 18, "thickness_A": 14.7, "surface_cell": {"a": 3.79, "b": 5.65, "gamma": 90.0}}}, "values": {"mean_surface_energy_J_per_m2": 1.67, "work_function_eV": [4.54, 3.46], "mean_tensile_surface_stress_averaged_over_directions_N_per_m": 0.9, "outer_atoms_move_out_from_slab_middle_A": [{"Ga": -0.09}, {"La": -0.27, "Rh": 0.0}]}, "ground_state": {"method": "r²SCAN", "program": "dft", "energy_above_hull_meV_per_atom": 0, "magnetic_order": "none"}, "notes_on_the_results": {"notes": ["Another cut of this face, which the learned potential puts about as low or lower, wasn't calculated to the end or failed a check."]}, "run_times": {"this_property": ["The learned potential PET-OMat, first guess at the structure, which DFT may not use (6 atoms): 6 s on 4 vCPUs (AMD EPYC).", "The learned potential PET-OMat, screening and relaxations of candidate slabs, 4 runs (at most 112 atoms): from 46 s (1 face) to 4.4 min (11 faces) on 16 vCPUs (AMD EPYC), summing to 7.5 min.", "r²SCAN relaxation in a fixed cell, 6 runs (cell with vacuum): from 23 s (24 atoms, 49 k-points, 5 steps) to 3.6 min (60 atoms, 18 k-points, 7 steps) on 16 vCPUs (AMD EPYC), summing to 9.5 min.", "r²SCAN single point, 8 runs: from 17 s (24 atoms, 100 k-points, cell with vacuum) to 92 s (60 atoms, 32 k-points, cell with vacuum) on 16 vCPUs (AMD EPYC), summing to 7.7 min.", "r²SCAN single point, 4 runs: from 14 s (6 atoms, 1,800 k-points) to 4.6 min (12 atoms, 928 k-points) on 4 vCPUs, summing to 6.1 min.", "Together these used 7.0 vCPU-hours.", "These runs were for 6 cuts of its faces together."]}}